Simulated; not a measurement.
{"formula": "Co3Si", "space_group": "I4/mcm", "property": "electric field gradients and quadrupole couplings", "method": {"name": "r²SCAN", "program": "dft", "known_error": "In our tests on 74 crystals, none a known magnet or with a U, 83 quadrupole couplings lay typically 10% from the measured ones, but small ones can be far off, and in four salts with nearly degenerate d orbitals Fe's Mössbauer splittings were mostly 1.6 to 3 times too large."}, "notes": ["The gradients are for atoms at rest. Vzz is the tensor's principal value of largest size. A coupling is the size of eQVzz/h, for the isotope's tabulated quadrupole moment Q (Stone, IAEA, INDC(NDS)-0833, 2021). A site's number counts its element's sites in the structure's order.", "The remaining notes are on the crystal's structure and ground state.", "r²SCAN puts the magnetic metals Cr, Fe and Co too low in energy beside many of their compounds, so one that has been made can seem unstable, most of all where that element is among its competing phases.", "r²SCAN can give a metal moments that are too large, or that the real one lacks, and can choose the wrong order."], "caution": "Some of these results are doubtful; see the notes after them.", "structure": {"cell": {"a": 4.777, "c": 7.423}, "sites": [["Co", "4a", 0, 0, 0.25], ["Co", "8h", 0.213, 0.713, 0], ["Si", "4b", 0, 0.5, 0.25]], "relaxed_in": "r²SCAN", "starting_structure": "a calculated one from the Alexandria database"}, "values": {"sites": {"Co1": {"Vzz_1e21_V_per_m2": -4.94, "asymmetry": 0.0, "Vzz_axis": "along c", "isotope": "59Co", "quadrupole_coupling_size_MHz": 50.2, "highest_NQR_line_MHz": 10.8}, "Co2": {"Vzz_1e21_V_per_m2": -3.17, "asymmetry": 0.58, "isotope": "59Co", "quadrupole_coupling_size_MHz": 32.2, "highest_NQR_line_MHz": 6.65}, "Si": {"Vzz_1e21_V_per_m2": -0.76, "asymmetry": 0.32}}}, "ground_state": {"method": "r²SCAN", "program": "dft", "energy_above_hull_meV_per_atom": 107, "magnetic_order": "ferrimagnetic", "kind_of_order_is_decided_in_this_method": false}, "notes_on_the_results": {"notes": ["By Löwdin's projections, Co1's d orbitals hold 7.97 electrons, and dxy + dx²−y² − (dxz + dyz)/2 − dz² is −0.03, with z along the axis of Vzz; Co2's d orbitals hold 7.81 electrons, and dxy + dx²−y² − (dxz + dyz)/2 − dz² is −0.15, with z along the axis of Vzz. These counts move charge from anions to cations, so they compare only between sites with like neighbours, and to about 0.03 electron. A positive imbalance makes Vzz more positive, but uneven p orbitals, which aren't counted, often outweigh it.", "At Si, a coarser mesh of k-points may change the gradient by up to a quarter, or by 0.04 × 10²¹ V/m² where it is small.", "The gradients are those of the magnetic state, whose order, uneven filling of the orbitals or slight distortion can give a site a gradient or an asymmetry that the structure's symmetry forbids. Where it makes a site's atoms differ, the largest is given. Vzz runs from −3.17 to +2.88 at Co2. An NQR line leaves out the hyperfine field of that order, which would split it.", "The remaining notes are on the crystal's structure and ground state.", "The crystal lies 107 meV per atom above another structure of this formula, one built by analogy with a form of Fe₃Si, in space group Fm-3m.", "The magnetic order is undecided, since the lowest states are too close to rank with confidence.", "In its magnetic order, a distortion shifts atoms by up to 0.02 Å, which is averaged out in the structure that is given."]}, "run_times": {"this_property": ["r²SCAN single point with electric field gradients, 2 runs (16 atoms, spin-polarised): 39 s (512 k-points) and 68 s (1,210 k-points) on 16 vCPUs (AMD EPYC).", "r²SCAN single point (16 atoms, 512 k-points, spin-polarised): 43 s on 16 vCPUs (AMD EPYC).", "Together these used 40 vCPU-minutes."]}}